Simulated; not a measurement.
{"formula": "NiPd2Ge4", "space_group": "R-3m", "property": "orbital make-up of the electronic states", "method": {"name": "r²SCAN, with Löwdin's projections of the states", "program": "our DFT code", "known_error": "In our tests on 61 crystals, our DFT code and VASP agreed within 0.05 eV on a centre and 1 point on a share nine times in ten, but another choice of orbitals often changes a share by 10 to 60% of itself, and typically moves a centre by 0.1 eV, or by 0.3 for an early metal's d and 0.7 for a metal's p."}, "notes": ["Our DFT code projects the states on free atoms' orbitals, made orthogonal by Löwdin's method, and our own script averages over energy, so counts and shares are approximate.", "A shell's centre is the mean energy of the middle 80% of its filled states, over all its element's atoms, and its marks are the means around their 10% and 90% points. Its count includes its share of the bonds, so a formally empty shell has one too.", "Energies are from the Fermi level, and states are counted down to −12 eV, or −17 for Ge 4s and Ge 4p. A shell may have gaps between its marks, so its centre is a mean and needn't be a level. Weight in a distant band can pull a mark far out, and the centre too.", "Densities of states are of both spins, and are converged to about 5%, except beside narrow peaks and in dips. Those at the Fermi level are averaged over about 0.1 eV, so beside a steep edge they take in its tail.", "The rest of the states lies in shells that aren't named, such as most elements' outer s, or in no orbital, as between the atoms. Most metals' empty p shells aren't projected on, so their neighbours' counts and shares take in part of that weight."], "values": {"filled_shells": {"Ni 3d": {"electrons_per_atom": 8.9, "centre_eV": -2.36, "lower_mark_eV": -4.1, "upper_mark_eV": -1.2}, "Pd 4d": {"electrons_per_atom": 9.2, "centre_eV": -3.98, "lower_mark_eV": -5.8, "upper_mark_eV": -2.1}, "Ge 4s": {"electrons_per_atom": 1.5, "centre_eV": -8.73, "lower_mark_eV": -11.5, "upper_mark_eV": -2.5}, "Ge 4p": {"electrons_per_atom": 2.6, "centre_eV": -3.87, "lower_mark_eV": -8.2, "upper_mark_eV": -0.9}}, "states_at_the_fermi_level_per_eV_per_atom": 0.35, "mean_states_per_eV_per_atom_in_ranges_from_the_fermi_level": {"−1.5 to 0 eV": 0.44, "−0.3 to 0 eV": 0.35, "0 to 0.3 eV": 0.39, "0 to 1.5 eV": 0.38}, "shares_at_the_fermi_level_percent": {"Ge 4p": 50, "Pd 4d": 18, "Ni 3d": 17, "Ge 4s": 10, "the rest": 5}, "states_at_the_fermi_level_per_eV_per_atom_of_its_element": {"Ni 3d": 0.42, "Pd 4d": 0.22, "Ge 4s": 0.061, "Ge 4p": 0.31}}, "structure": {"cell": {"a": 3.856, "c": 26.74}, "sites": [["Ni", "3a", 0, 0, 0], ["Pd", "6c", 0, 0, 0.095], ["Ge", "6c", 0, 0, 0.1948], ["Ge", "6c", 0, 0, 0.3714]], "relaxed_in": "r²SCAN", "starting_structure": "a calculated one from the Alexandria database"}, "ground_state": {"method": "r²SCAN", "program": "our DFT code", "energy_above_hull_meV_per_atom": 119, "magnetic_order": "none"}, "notes_on_the_results": {"notes": ["Within 1.5 eV of the Fermi level the density of states, per eV and atom and averaged over about 0.1 eV, is highest (0.74) at the lower end of that range. Within 1.5 eV of the Fermi level it is lowest (0.28) at the upper end of that range."]}, "run_times": {"this_property": ["Our DFT code, r²SCAN single point with density of states (7 atoms, 11×11×11 k-mesh, 20×20×20 k-mesh for the density of states): 28 s on 16 vCPUs (Intel Xeon)."]}}